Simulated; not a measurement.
{"formula": "Sr2AuIn2", "space_group": "Amm2", "property": "Bader charges", "method": {"name": "r²SCAN, with Bader's analysis of the density", "program": "our DFT code", "known_error": "In our tests on over 100 crystals, our DFT code's and VASP's mean charges of an element differed by 0.01 e in the median, and by about 0.3 e at most, in perchlorates, where our DFT code's match a calculation with all the electrons."}, "notes": ["Sites are numbered by element in the order of the structure's list, and are given only where an element's atoms differ by 0.05 e or more.", "A Bader charge is not an oxidation state: in a salt it's usually smaller, and in an alloy it also counts how the atoms share the space.", "Our own script averages the atoms' charges, and gives any maximum of the density on a bond between two like atoms of a non-metal or metalloid to those atoms.", "Electrons between the atoms, as in an electride, count as an atom's unless the density has a maximum there.", "The values leave out spin–orbit coupling."], "values": {"mean_charges_e": {"Sr": 1.33, "Au": -1.22, "In": -0.72}, "charges_of_unlike_sites_e": {"In1": -0.96, "In2": -0.49}, "mean_basin_volumes_Å3": {"Sr": 21.0, "Au": 33.1, "In": 37.0}}, "structure": {"cell": {"a": 4.098, "b": 4.814, "c": 15.104}, "sites": [["Sr", "2a", 0, 0, 0], ["Sr", "2a", 0, 0, 0.2481], ["Au", "2b", 0.5, 0, 0.4237], ["In", "2b", 0.5, 0, 0.6188], ["In", "2b", 0.5, 0, 0.8233]], "relaxed_in": "r²SCAN", "starting_structure": "a calculated one from the Alexandria database"}, "ground_state": {"method": "r²SCAN", "program": "our DFT code", "energy_above_hull_meV_per_atom": 78, "magnetic_order": "none"}, "run_times": {"this_property": ["Our DFT code, r²SCAN single point with Bader charges (5 atoms, 560 k-points): 39 s on 4 vCPUs (Intel Xeon)."]}}